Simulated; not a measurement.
{"formula": "Mn2Al3Si3O11(OH)3", "space_group": "P2_1/m", "property": "the elastic constants, and the bulk, shear and Young's moduli, in a hybrid", "method": {"name": "small strains in a hybrid, starting from the crystal as relaxed in r²SCAN0", "program": "dft", "run_in": "r²SCAN0", "as_run": ["The DFT code strained the relaxed crystal in r²SCAN0. Its stresses aren't corrected for its coarse k-mesh, since we make no such correction for a magnetic insulator."], "in_general": "The crystal is strained slightly along each independent direction, in the hybrid that relaxed it and its own magnetic order. Each cell's atoms are relaxed on a coarse k-mesh, and r²SCAN's change of stress on a fine one corrects for that, except in a magnetic or correlated insulator, or where a strain nearly closes r²SCAN's gap. The moduli are Hill's means at 0 K. The DFT code relaxes the crystal and each strained cell's atoms, and gives the stresses. Our own scripts combine them and fit the constants.", "caveats": ["This is ideal sursassite. The mineral also holds some Ca, Mg and Fe."]}, "notes": ["The DFT code strained the relaxed crystal in r²SCAN0. Its stresses aren't corrected for its coarse k-mesh, since we make no such correction for a magnetic insulator."], "structure": {"cell": {"a": 8.595, "b": 5.716, "c": 9.64, "beta": 109.12}, "sites": [["Mn", "2e", 0.2457, 0.25, 0.3271], ["Mn", "2e", 0.3358, 0.25, 0.6879], ["Al", "2a", 0, 0, 0], ["Al", "2b", 0.5, 0, 0], ["Al", "2c", 0, 0, 0.5], ["H", "2e", 0.0541, 0.25, 0.7309], ["H", "2e", 0.2073, 0.25, 0.968], ["H", "2e", 0.4475, 0.25, 0.1756], ["Si", "2e", 0.6569, 0.25, 0.4892], ["Si", "2e", 0.7071, 0.25, 0.8067], ["Si", "2e", 0.807, 0.25, 0.1941], ["O", "2e", 0.0596, 0.25, 0.6306], ["O", "2e", 0.0881, 0.25, 0.9243], ["O", "2e", 0.4128, 0.25, 0.0674], ["O", "2e", 0.4944, 0.25, 0.352], ["O", "2e", 0.5719, 0.25, 0.8934], ["O", "2e", 0.5917, 0.25, 0.633], ["O", "2e", 0.9125, 0.25, 0.0825], ["O", "2e", 0.9494, 0.25, 0.36], ["O", "4f", 0.1848, 0.5165, 0.1676], ["O", "4f", 0.2279, 0.5139, 0.4995], ["O", "4f", 0.3089, 0.5223, 0.8325]], "relaxed_in": "r²SCAN0", "starting_structure": "a measured one from the Crystallography Open Database"}, "values": {"bulk_modulus_in_GPa": 151, "shear_modulus_in_GPa": 89, "Young's_modulus_in_GPa": 223}, "notes_on_the_results": {"notes": ["Elastic constants in GPa (atoms relaxed under strains of about 1%, x along a and y in the plane of a and b): C₁₁ = 243, C₁₂ = 97.9, C₁₃ = 89.8, C₂₂ = 315, C₂₃ = 71.5, C₃₃ = 298, C₄₄ = 72.6, C₅₅ = 89.1, C₆₆ = 97.9, C₁₅ = 24.8, C₂₅ = 17.1, C₃₅ = −3.2, C₄₆ = 16.9.", "A polycrystal, by Hill's mean: bulk modulus 151 GPa, shear modulus 89.1 GPa, Young's modulus 223 GPa, Poisson's ratio 0.25."]}, "run_times": {"this_calculation": ["r²SCAN0 relaxation in a fixed cell for the elastic constants, 9 runs (50 atoms, 12 k-points, spin-polarised): from 18 min (3 steps) to 2.3 h (9 steps) on 16 vCPUs, summing to 11 h."]}}